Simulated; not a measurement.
{"formula": "TlAg2F6", "space_group": "P2_1/c", "property": "relaxed structure and formation energy", "method": {"name": "r²SCAN", "program": "our DFT code", "known_error": "On oxides and halides in our tests, it missed measured formation enthalpies by 0.07 eV per atom and volumes by 1% on average. Its competing phases and elements may have used any of our builds. Put on one zero, their energies agreed within 0.13 meV per atom in nine of ten, but about one magnetic run in fifty ended in another state."}, "notes": ["The values with spin–orbit coupling rest on a further run, with no atom moved and the spins started along c. All the others leave it out. In our tests on six compounds, our DFT code and VASP differed by 0.01 eV per atom on average in the coupling's effect on the formation energy.", "The hull is built from a list of measured and predicted phases of these elements, in the same method. Most of those were relaxed by a learned potential and then loosely by DFT, which in a few left the potential's cell as it was.", "In our tests the cohesive energies of 22 transition metals missed by 0.4 eV per atom on average, and a compound carries its elements' errors in proportion.", "Without spin–orbit coupling, which lowers free atoms of Tl, Pb, Bi and Po, the cohesive energy is too high.", "A label such as F1 counts that element's sites, in the structure's order.", "The formation energy is relative to hcp Tl, fcc Ag and F₂ molecules.", "Our list of phases has no other structure of this formula, so none was compared.", "Without a U, r²SCAN can turn an insulating oxide or halide with moments into a metal.", "r²SCAN can give a metal moments that are too large, or that the real one lacks, and can choose the wrong order."], "caution": "Some of these results are doubtful; see the notes after them.", "structure": {"cell": {"a": 5.99, "b": 4.952, "c": 11.391, "beta": 119.31}, "sites": [["Tl", "2a", 0, 0, 0], ["Ag", "4e", 0.3157, 0.0414, 0.8181], ["F", "4e", 0.0094, 0.2566, 0.849], ["F", "4e", 0.2909, 0.7091, 0.4759], ["F", "4e", 0.3451, 0.1887, 0.1737]], "relaxed_in": "r²SCAN", "before_relaxation": {"source": "a calculated one from the Alexandria database", "space_group": "P2_1/c", "cell": {"a": 6.014, "b": 5.493, "c": 11.299, "beta": 121.65}, "sites": [["Tl", "2a", 0, 0, 0], ["Ag", "4e", 0.3034, 0.039, 0.8088], ["F", "4e", 0.0126, 0.2445, 0.8489], ["F", "4e", 0.2855, 0.697, 0.4737], ["F", "4e", 0.3564, 0.1792, 0.1818]]}}, "values": {"formation_energy_eV_per_atom": -1.543, "energy_above_hull_meV_per_atom": 64, "cohesive_energy_eV_per_atom": 3.0, "band_gap_eV": 0.0, "states_at_fermi_level_per_eV_per_atom": 0.23, "unenhanced_sommerfeld_coefficient_mJ_per_K2_per_mol_of_atoms": 0.54, "density_g_per_cm3": 6.02, "volume_Å3_per_atom": 16.37, "magnetic_order": "ferromagnetic", "kind_of_order_is_decided_in_this_method": false, "net_moment_μB_per_formula_unit": 1.0, "formation_energy_with_spin_orbit_eV_per_atom": -1.529, "band_gap_with_spin_orbit_eV": 0.0, "states_at_fermi_level_with_spin_orbit_per_eV_per_atom": 0.23, "dimensions_of_bonding": 3, "is_polar": false, "nearest_neighbours_Å": {"Tl–F": 2.16, "Ag–F": 2.19}, "neighbours": {"Tl": "6 F (4 at 2.16 and 2 at 2.25 Å) [TlF₆ octahedron, angles 81 to 99°]", "Ag": "6 F at 2.19 to 2.52 Å [AgF₆ octahedron, uneven bonds, angles 74 to 101°]", "F1": "1 Tl at 2.16 Å and 2 Ag at 2.29 and 2.40 Å", "F2": "1 Tl at 2.16 Å and 2 Ag at 2.25 and 2.52 Å", "F3": "2 Ag at 2.19 and 2.29 Å and 1 Tl at 2.25 Å"}, "shortest_distances_of_other_pairs_Å": {"Tl–Ag": 3.43, "Ag–Ag": 3.64}, "lowest_mixture_of_other_formulas": [{"formula": "TlAg2F5", "space_group": "Pnma", "share_of_atoms": 0.444, "formation_energy_eV_per_atom": -1.617, "structure_is_from": "Alexandria"}, {"formula": "AgF2", "space_group": "Pbca", "share_of_atoms": 0.333, "formation_energy_eV_per_atom": -1.328, "structure_is_from": "the Materials Project"}, {"formula": "TlF3", "space_group": "Pnma", "share_of_atoms": 0.222, "formation_energy_eV_per_atom": -2.006, "structure_is_from": "the Materials Project"}], "energy_above_that_mixture_meV_per_atom": 64}, "notes_on_the_results": {"notes": ["DFT reaches this structure both by itself and after a learned potential has taken the relaxation's first steps. No distortion of lower symmetry was looked for, except any that an order of spins or orbitals brings, so the crystal may be unstable against one.", "The states at the Fermi level are averaged over about 0.1 eV. Its bands overlap so little that this average may be what gives it most of them, so they and the Sommerfeld coefficient are only rough.", "Through its 6 F, Tl shares edges with 4 Ag, and corners with 4 Ag. Through its 6 F, Ag shares edges with 2 Tl and 1 Ag, and corners with 2 Tl and 4 Ag (Ag–F–Ag 123 to 132°).", "The magnetic order is undecided, since the lowest states are too close to rank with confidence.", "It has no gap, as the valence and conduction bands overlap, by at least 0.16 eV.", "With spin–orbit coupling it has no gap, as the valence and conduction bands, of both spins together, overlap by at least 0.15 eV. Without it there is none, as they overlap by at least 0.16 eV. The two overlaps come from different k-points, so a change in them needn't all be the coupling's."]}, "run_times": {"relaxation_and_ground_state": ["The learned potential PET-MAD, first guess at the structure, which DFT may not use (18 atoms): 12 s on 4 vCPUs (AMD EPYC).", "Our DFT code, r²SCAN single point, 3 runs (18 atoms): from 13 s (64 k-points, light settings) to 33 s (36 k-points, spin-polarised) on 4 vCPUs (Intel Xeon), summing to 78 s.", "Our DFT code, r²SCAN single point, 23 runs (spin-polarised): from 6 s (36 atoms, 32 k-points, light settings) to 64 s (18 atoms, 320 k-points) on 16 vCPUs, summing to 8.5 min.", "Our DFT code, r²SCAN relaxation, 6 runs (18 atoms, spin-polarised): from 10 s (48 k-points, 8 steps) to 41 s (120 k-points, 11 steps) on 16 vCPUs, summing to 2.4 min.", "Our DFT code, r²SCAN single point with band energies, 3 runs (18 atoms, 320 k-points, spin-polarised): from 14 s (bands at 21 k-points) to 94 s (bands at 53 k-points) on 16 vCPUs, summing to 2.8 min.", "Our DFT code, r²SCAN single point with density of states (18 atoms, 64 k-points, 512-point k-mesh for the density of states, spin-polarised): 44 s on 16 vCPUs (Intel Xeon).", "Our DFT code, r²SCAN+SOC single point with density of states (18 atoms, 64 k-points, 512-point k-mesh for the density of states): 2.0 min on 16 vCPUs (Intel Xeon).", "Our DFT code, r²SCAN+SOC single point with band energies (18 atoms, 64 k-points, bands at 23 k-points): 54 s on 16 vCPUs (Intel Xeon).", "Together these used 4.7 vCPU-hours."]}}